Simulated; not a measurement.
{"formula": "CH3LiO3", "space_group": "Pna2_1", "property": "spin–orbit splittings at the band edges", "method": {"name": "r²SCAN with spin–orbit coupling", "program": "dft", "known_error": "In our tests on 11 semiconductors with no atom heavier than tellurium, r²SCAN's split-off energies were typically 5% under the measured ones (in Carrier and Wei, arXiv:cond-mat/0403409), while its gaps are usually too narrow, and its spin splittings have had only one test against measurement (Sakano et al., arXiv:1205.3005)."}, "notes": ["The bands, and so the gap, were made self-consistent with spin–orbit coupling, with no atom moved.", "Coordinates of k are in the reciprocal axes of the conventional cell.", "The remaining notes are on the crystal's structure and ground state.", "The gap in r²SCAN+rVV10 is typically 20 to 30% too narrow, by our tests."], "structure": {"cell": {"a": 9.917, "b": 6.206, "c": 4.759}, "sites": [["Li", "4a", 0.0515, 0.114, 0], ["H", "4a", 0.0196, 0.5197, 0.3843], ["H", "4a", 0.1275, 0.6038, 0.6046], ["H", "4a", 0.2087, 0.6482, 0.1068], ["C", "4a", 0.2008, 0.1083, 0.4821], ["O", "4a", 0.0301, 0.6055, 0.5561], ["O", "4a", 0.0917, 0.0815, 0.6115], ["O", "4a", 0.2142, 0.0943, 0.2199]], "relaxed_in": "r²SCAN+rVV10", "starting_structure": "a calculated one from the Materials Project"}, "values": {"r²SCAN_gap_without_the_coupling_eV": 5.87, "r²SCAN_gap_with_the_coupling_eV": 5.86, "valence_top_at": "near k = (0.42, 0, 0)", "conduction_bottom_at": "Γ", "valence_spin_splitting_meV": 9, "valence_spin_splitting_coefficient_α_eV_Å": 0.1, "conduction_spin_splitting_meV": 0, "conduction_spin_splitting_coefficient_α_eV_Å": "under 0.05"}, "ground_state": {"method": "r²SCAN+rVV10", "program": "dft", "energy_above_hull_meV_per_atom": 68, "magnetic_order": "none"}, "notes_on_the_results": {"notes": ["Without the coupling, neither edge is a threefold level that lies clear of the other bands, so no split-off energy is given.", "Spins at the valence edge: the band's two branches lie 9.4 meV apart. The edge lies 0.053 Å⁻¹ from the zone-boundary point k = (0.5, 0, 0), where time reversal makes them meet, and 2.6 meV higher than the band there. Near that point they part by 2αk, with a linear coefficient α of 0.10 eV Å along [1 0 0] and next to nothing across it. The spins keep mostly to one axis, along [0 1 0]. Their component along it makes up 100% of their squared length, with each direction of k weighted by its splitting squared. Rashba's pattern makes up 50% of the spins' squared length, with the same weights.", "Spins at the conduction edge: the band's two branches lie within 1 meV of each other. Near Γ they have no splitting that is linear in k, or one with a coefficient under 0.05 eV Å."]}, "run_times": {"this_property": ["r²SCAN single point (32 atoms, 36 k-points): 16 s on 4 vCPUs (AMD EPYC).", "r²SCAN single point (32 atoms, 120 k-points): 12 s on 16 vCPUs (AMD EPYC).", "r²SCAN single point with band energies (32 atoms, 36 k-points, bands at 72 k-points): 14 s on 16 vCPUs (AMD EPYC).", "r²SCAN single point with band energies, 2 runs (32 atoms, 36 k-points): 19 s (bands at 15 k-points) and 19 s (bands at 7 k-points) on 4 vCPUs (AMD EPYC).", "r²SCAN+SOC single point with band energies (32 atoms, 36 k-points, with a search for the band edges over many further k-points): 52 s on 16 vCPUs (AMD EPYC).", "Together these used 24 vCPU-minutes."]}}